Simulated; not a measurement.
{"formula": "ScGeSbO6", "space_group": "P4_2nm", "property": "point defect", "of": {"defect": "F on O's site", "site": ["O", "4c", 0.2069, 0.2069, 0.8257]}, "method": {"name": "r²SCAN supercell at one k-point, searched from several starting structures in PBEsol, corrected for its size, and set against HSE06's band edges", "program": "VASP 6.6.1, with our DFT code for the band edges and the permittivity, and pydefect 0.10.1 for the correction"}, "notes": ["The remaining notes are on the crystal's structure and ground state.", "The gap in r²SCAN is typically 20 to 30% too narrow, by our tests."], "caution": "Some of these results are doubtful; see the notes after them.", "values": {"host_band_gap_eV": 3.79, "stable_charges": null, "transition_levels": [{"charges": "+1/0", "above_valence_band_eV": null, "below_conduction_band_eV": null}, {"charges": "0/-1", "above_valence_band_eV": null, "below_conduction_band_eV": null}], "formation_energy_with_fermi_level_at_valence_band_top_eV": {"+1": -1.82, "0": null, "-1": 4.93}, "formation_energy_with_fermi_level_in_mid_gap_eV": 0.07, "growth_for_these_energies": {"favours_the_defect": "most", "chemical_potentials_from_elements_at_0_K_eV": {"F": -3.39, "O": -1.99}, "in_equilibrium_with": ["the phases into which the crystal would decompose, in its place", "solid ScSbO₄ from OQMD", "solid ScF₃ from the Materials Project", "solid Sb₂O₃ from the Materials Project", "solid ScOF from the Materials Project"]}, "unpaired_electrons": {"+1": 0, "0": 1, "-1": 0}}, "structure": {"cell": {"a": 4.631, "c": 9.16}, "sites": [["Sc", "2a", 0, 0, 0], ["Ge", "2a", 0, 0, 0.332], ["Sb", "2a", 0, 0, 0.6668], ["O", "4c", 0.184, 0.184, 0.4934], ["O", "4c", 0.1955, 0.1955, 0.1784], ["O", "4c", 0.2069, 0.2069, 0.8257]], "relaxed_in": "r²SCAN", "starting_structure": "a calculated one from the Alexandria database"}, "ground_state": {"method": "r²SCAN", "program": "our DFT code", "energy_above_hull_meV_per_atom": 48, "magnetic_order": "none"}, "notes_on_the_results": {"notes": ["Charges from +1 to −1 were calculated, in a supercell of 90 atoms whose images lie 10.3 Å apart. There, at one mean-value k-point, away from Γ, VASP relaxed 13 defect structures with PBEsol, and then, with r²SCAN, the best at each charge that the defect held. A relaxation stops, often at its first step in the second functional, once it is predicted to gain under 4 meV more in the first or 8 meV in the second, and that gain is counted. One that runs out of steps may have up to 50 meV left. The size correction (after Kumagai and Oba) uses a static permittivity of 12.4 to 14.9 by axis. Of three sites it is on the one that is lowest at a charge of +1, by 0.11 and 0.20 eV in PBEsol. Its other charges were started only there, and on another site its levels may differ.", "Aligned by the mean electrostatic potential, HSE06's valence-band top lies 0.85 eV below r²SCAN's, and its conduction-band bottom 0.33 eV above r²SCAN's, whose gap is 2.61 eV with the supercell's settings. These values leave out spin–orbit coupling, which hardly changes the ground state's gap. Unless it is said below, a deep level stays put while those edges move, so its depth changes by that edge's shift.", "The charges' crossing (+1/−1) lies 3.38 eV above the valence-band top.", "At a charge of +1, it has 1 Sb at 2.10 Å, 1 Ge at 2.16 Å and 1 Sc at 2.18 Å, where O had 1 Ge at 1.92 Å, 1 Sb at 1.99 Å and 1 Sc at 2.09 Å. At a charge of −1, it has 1 Ge at 1.89 Å and 1 Sc at 2.06 Å, where O had 1 Ge at 1.92 Å, 1 Sb at 1.99 Å and 1 Sc at 2.09 Å (of which 1 Sb is now 2.54 Å away), and lies 0.6 Å off the site. At a charge of 0 the defect has the localised electron. 33% of its orbital is on one Sb, with 40% in all on four O nearby. The Sb's 5 bonds to O, of 1.94 to 1.98 Å, lengthen by between 0.03 and 0.12 Å, and its bond to F, of 2.10 Å, lengthens by 0.30 Å. Another bond of 2.16 Å, between one F and one Ge, shortens by 0.20 Å.", "These energies put the crystal 36 meV per atom above its competing phases of other formulas, so it is taken as level with them, which narrows the chemical potentials' range or fixes them.", "The following capture's numbers are only for information, and aren't settled, since the energy of one of its two charges isn't. At a charge of 0 the defect can capture a hole from the valence-band top, which frees 3.10 eV. The atoms then move, by 2.1 amu^½ Å in mass-weighted distance, and give 1.44 eV to phonons, so the emission peaks at 1.65 eV. Of that relaxation, 0.32 eV is the correction for the cell's size, mostly for the ions' polarisation beyond it. The motion and its forces are only those within the cell. By the forces that set off that motion, the phonons' mean energy is 66 meV, and so the Huang–Rhys factor is 22. That makes the band 0.73 eV wide at half its height in the cold, and 0.79 eV at 300 K. The two states' parabolas cross 0.47 eV up, which is the classical barrier to capture without light. Any error in HSE06's gap passes into these energies.", "At a charge of 0 the electron is loosely trapped. In our tests such ones came out up to 1.1 eV deeper than in HSE06, so that charge's energy and levels aren't settled.", "These numbers aren't settled, and are only for information. The charges that came out stable are +1, 0 and −1. With the Fermi level at the valence-band top, the formation energy came out at 1.27 eV at a charge of 0. A localised carrier's energy is from an orbital of the distorted cell without it, and moves with its band edge from r²SCAN to HSE06. Counted from the valence-band top, the runs put the level (+1/0) at 3.10 eV and the level (0/−1) at 3.66 eV.", "F₂ and O₂ are taken as no richer than at 1000 K and 1 bar, and all else is at 0 K. With the Fermi level less than 1.82 eV above the valence-band top its energy is below zero, so it would form until it had pushed the Fermi level back.", "Only the nearest neighbours are listed, so longer bonds may be left out. HSE06 often makes so wide a gap too narrow, by a few tenths of an eV or, in the widest, by over 2 eV, so levels may lie further from one edge or both than is given, and one just inside the true gap may be missed. The edges' error also passes into the formation energies of charged states, and of those with a shallow or localised carrier.", "The remaining notes are on the crystal's structure and ground state.", "The crystal lies 48 meV per atom above another structure of this formula, one from our own calculations in space group P321."], "on_the_method": {"known_error": "Twenty donors' levels were 0.15 eV from measured ones on average, but the seven deeper than 0.1 eV were 0.4 off and the worst 1.4; formation energies were 0.5 eV off for Schottky and Frenkel pairs, nearly all in halides, and a like calculation of neutral oxygen vacancies was 0.8 eV off."}}, "run_times": {"this_property": ["Our DFT code, r²SCAN single point (18 atoms, 75 k-points): 6 s on 4 vCPUs (AMD EPYC).", "Our DFT code, HSE06 single point (18 atoms, 75 k-points): 30 s on 16 vCPUs (AMD EPYC).", "Our DFT code, r²SCAN single point with band energies (18 atoms, 128 k-points, bands at 4 k-points): 9 s on 4 vCPUs (AMD EPYC).", "Our DFT code, r²SCAN DFPT Γ-point phonons, permittivity and Born charges with their ground state (18 atoms, 64 k-points, further k-points of its own for the field's response): 41 s on 16 vCPUs (AMD EPYC).", "pydefect, finite-size charge corrections, 16 runs: 2 to 3 s each on 4 vCPUs (Intel Xeon), summing to 33 s.", "Its runs, timed or not, include those on the perfect crystal, and any on an element, but not those behind its hull of competing phases."]}}